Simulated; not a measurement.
{"formula": "BaZnSn", "space_group": "P6_3/mmc", "property": "band gap", "method": {"name": "HSE06, without phonons or spin–orbit coupling, but for the values that name the coupling", "program": "dft", "known_error": "In our tests HSE06 closed several narrow gaps, of up to 0.3 eV, and an optical one of 0.75 eV. A zero can also be false where the real crystal has a lower symmetry."}, "notes": ["The remaining notes are on the crystal's structure and ground state.", "A crystal with this formula and space group has been made, but this one began from another, predicted structure, and needn't have the same arrangement of atoms."], "structure": {"cell": {"a": 4.671, "c": 20.128}, "sites": [["Ba", "2a", 0, 0, 0], ["Ba", "2b", 0, 0, 0.25], ["Zn", "4f", "1/3", "2/3", 0.1246], ["Sn", "4f", "1/3", "2/3", 0.6245]], "relaxed_in": "r²SCAN", "starting_structure": "a calculated one from the Alexandria database"}, "values": {"band_gap_eV": 0.0, "band_gap_with_spin_orbit_eV": 0.0}, "ground_state": {"method": "r²SCAN", "program": "dft", "energy_above_hull_meV_per_atom": 7, "band_gap_eV": 0.0, "band_gap_with_spin_orbit_eV": 0.0, "magnetic_order": "none"}, "notes_on_the_results": {"notes": ["The valence and conduction bands overlap, by at least 0.45 eV.", "When HSE06 is made self-consistent with spin–orbit coupling, any gap is still under 0.05 eV.", "The remaining notes are on the crystal's structure and ground state.", "The crystal lies 7 meV per atom above another structure of this formula, a measured one (COD 1527804) in space group P6_3/mmc too but with its atoms arranged differently."]}, "run_times": {"this_property": ["HSE06 single point (12 atoms, 72 k-points): 23 s on 16 vCPUs (AMD EPYC).", "HSE06+SOC single point (12 atoms, 72 k-points): 2.9 min on 32 vCPUs (AMD EPYC).", "Together these used 98 vCPU-minutes."]}}